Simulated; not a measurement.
{"formula": "Pd2MnIn", "space_group": "Fm-3m", "property": "plasma frequency and Fermi velocity", "method": {"name": "r²SCAN", "program": "The DFT code and BoltzTraP2 26.3.1", "known_error": "In our tests on 28 metals, its plasma frequencies missed the measured ones by 13% in the median and were mostly too high, most of all in the magnets Fe and FeSn, at 1.7 and 2.6 times the measured."}, "notes": ["BoltzTraP2 interpolated the bands from 120 irreducible k-points. The sums over the Fermi surface are at 300 K, without spin–orbit coupling. The plasma frequency is Drude's, unscreened. All electrons are taken to have one mean free path λ, which isn't calculated. Correlations that make electrons heavier are left out.", "These are the figures of the magnetic order that is given, and can change much with that order.", "The remaining notes are on the crystal's structure and ground state.", "r²SCAN can give a metal moments that are too large, or that the real one lacks, and can choose the wrong order."], "structure": {"cell": {"a": 6.376}, "sites": [["Pd", "8c", 0.25, 0.25, 0.25], ["Mn", "4a", 0, 0, 0], ["In", "4b", 0.5, 0.5, 0.5]], "relaxed_in": "r²SCAN", "starting_structure": "a calculated one from the Materials Project"}, "values": {"plasma_frequency_eV": 7.35, "rms_fermi_velocity_1e5_m_per_s": 9.11, "resistivity_times_mean_free_path_1e-16_ohm_m2": 8.51, "spin_polarisation_of_current_percent": 21}, "ground_state": {"method": "r²SCAN", "program": "dft", "energy_above_hull_meV_per_atom": 0, "magnetic_order": "ferromagnetic"}, "notes_on_the_results": {"notes": ["The mean plasma frequency is 5.72 eV for the majority spin and 4.60 eV for the minority spin, which add in squares. In these sums the two spins have 0.17 and 0.24 states per eV and atom, with root-mean-square velocities of 11.0 and 7.45 × 10⁵ m/s. With one relaxation time, the current's spin polarisation is 21%, in favour of the majority spin."]}, "run_times": {"this_property": ["r²SCAN single point with band energies, 2 runs (4 atoms, 3,456 k-points, spin-polarised): 33 s (bands at 47 k-points) and 37 s (bands at 120 k-points) on 4 vCPUs (AMD EPYC).", "r²SCAN single point with band energies (4 atoms, 3,456 k-points, bands at 320 k-points, spin-polarised): 11 s on 16 vCPUs (AMD EPYC).", "BoltzTraP2, band interpolation and Boltzmann transport, 2 runs (4 atoms, 6 bands): 11 s (47 irreducible k-points) and 12 s (120 irreducible k-points) on 4 vCPUs (Intel Xeon).", "Together these used 9.1 vCPU-minutes."]}}